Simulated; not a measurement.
{"formula": "Li2CdGeS4", "space_group": "Pmn2_1", "property": "band gap under pressure", "method": {"name": "r²SCAN, from cells of slightly less and more volume with the shape and atoms relaxed, at 0 K", "program": "dft", "known_error": "In our tests of r²SCAN on nine mostly stiff crystals without moments, the gap's dE/d ln V was on average 1.0 eV from the measured one and its dE/dP 7 meV per GPa, though a soft crystal's error per GPa can be many times that."}, "notes": ["The remaining notes are on the crystal's structure and ground state.", "The gap in r²SCAN is typically 20 to 30% too narrow, by our tests."], "values": {"gap_slope_with_pressure_meV_per_GPa": 68.4, "gap_slope_with_log_volume_eV": -2.87, "least_direct_gap_slope_with_log_volume_eV": -2.87, "hydrostatic_bulk_modulus_GPa": 41.9}, "structure": {"cell": {"a": 7.775, "b": 6.856, "c": 6.403}, "sites": [["Li", "4b", 0.2462, 0.1703, 0], ["Cd", "2a", 0, 0.3513, 0.4987], ["Ge", "2a", 0, 0.6738, 1.001], ["S", "2a", 0, 0.365, 0.8981], ["S", "2a", 0, 0.6926, 0.3473], ["S", "4b", 0.2289, 0.8319, 0.8797]], "relaxed_in": "r²SCAN", "starting_structure": "a measured one from the Crystallography Open Database"}, "ground_state": {"method": "r²SCAN", "program": "dft", "energy_above_hull_meV_per_atom": 0, "band_gap_eV": 2.83, "magnetic_order": "none"}, "notes_on_the_results": {"notes": ["With 2% less and more volume (steps of 0.02 in ln V), and the shape and atoms relaxed, the pressure changes by +0.88 and −0.80 GPa, which is a bulk modulus of 41.9 GPa. Each 1% of volume changes a by 0.23%, b by 0.46% and c by 0.31%.", "The r²SCAN gap changes by +57 meV when squeezed and by −57 meV when stretched, so dE/d ln V is −2.87 eV and dE/dP is 68.4 meV per GPa.", "The gap stays direct, so the least direct gap has nearly the same slope."]}, "run_times": {"this_property": ["r²SCAN relaxation in a fixed cell, 6 runs (16 atoms, 120 k-points): from 11 s (2 steps) to 30 s (5 steps) on 16 vCPUs (AMD EPYC), summing to 2.1 min.", "r²SCAN single point with band energies, 3 runs (16 atoms, 36 k-points): from 11 s (bands at 47 k-points) to 14 s (bands at 46 k-points) on 16 vCPUs (AMD EPYC), summing to 38 s.", "Together these used 44 vCPU-minutes."]}}